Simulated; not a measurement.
{"formula": "Ga4SnS7", "space_group": "Pc", "property": "relaxed structure and ground state", "method": {"name": "r²SCAN", "program": "VASP 6.6.1", "in_general": "The crystal is relaxed with density functional theory in VASP, a plane-wave PAW code, using r²SCAN, a meta-GGA functional, with spin. DFT starts from a learned potential's guess (PET-MAD or PET-OMat) where that lies near the starting structure, and from the starting structure too where the guess goes far. A few collinear magnetic orders are tried wherever a moment survives, and the relaxation keeps the starting symmetry unless such an order lowers it. All this is at 0 K, for perfectly ordered crystals, without zero-point energy, spin–orbit coupling, a Hubbard U or long-range dispersion forces. VASP gives the energies, forces and stresses, and our own optimiser moves the atoms and the cell, with the stress corrected for the finite cutoff."}, "structure": {"cell": {"a": 7.314, "b": 6.42, "c": 12.517, "beta": 106.35}, "sites": [["Ga", "2a", 0, 0.0592, 0], ["Ga", "2a", 0.2481, 0.4266, 0.5079], ["Ga", "2a", 0.37, 0.2469, 0.2426], ["Ga", "2a", 0.5042, 0.0715, 0.0022], ["Sn", "2a", 0.8483, 0.3683, 0.1976], ["S", "2a", 0.0913, 0.0643, 0.1915], ["S", "2a", 0.2161, 0.2422, 0.9293], ["S", "2a", 0.3618, 0.4198, 0.6923], ["S", "2a", 0.4765, 0.264, 0.4368], ["S", "2a", 0.6025, 0.061, 0.1935], ["S", "2a", 0.7323, 0.2573, 0.9564], ["S", "2a", 0.9621, 0.2714, 0.4355]], "relaxed_in": "r²SCAN", "starting_structure": "a measured one from the Crystallography Open Database", "before_relaxation": {"space_group": "Pc", "cell": {"a": 7.269, "b": 6.361, "c": 12.408, "beta": 106.56}, "sites": [["Ga", "2a", 0, 0.0627, 0], ["Ga", "2a", 0.2514, 0.4225, 0.5097], ["Ga", "2a", 0.3738, 0.2488, 0.2437], ["Ga", "2a", 0.5075, 0.0757, 0.0021], ["Sn", "2a", 0.8498, 0.3801, 0.1976], ["S", "2a", 0.0915, 0.0692, 0.1931], ["S", "2a", 0.2169, 0.2449, 0.9285], ["S", "2a", 0.368, 0.4135, 0.6951], ["S", "2a", 0.4828, 0.2634, 0.4391], ["S", "2a", 0.6094, 0.0647, 0.1948], ["S", "2a", 0.7327, 0.2652, 0.9536], ["S", "2a", 0.9613, 0.2716, 0.4375]]}}, "values": {"volume_Å3_per_atom": 23.5, "density_g_per_cm3": 3.66, "formation_energy_eV_per_atom": -0.775, "cohesive_energy_eV_per_atom": 3.7, "band_gap_eV": 2.69, "least_direct_gap_eV": 2.9, "magnetic_order": "none"}, "measured": ["Measured at an unlisted temperature: a = 7.269 Å, b = 6.361 Å, c = 12.408 Å and β = 106.56° (Luo et al., Chemistry of Materials, 2014; COD 4001920). The relaxed volume is 2.6% larger. In the measured cell, the relaxed fractional coordinates put every atom within 0.08 Å of its measured place."], "notes_on_the_results": {"notes": ["Relaxed Ga₄SnS₇: space group Pc, 24 atoms in the primitive cell, 23.50 Å³ per atom, 3.66 g/cm³", "Neighbours: Ga1, Ga2, Ga3 and Ga4 have 4 S at 2.22 to 2.35 Å [GaS₄ tetrahedron, angles 103 to 118°]. Sn has 4 S (2 at 2.66, 1 at 2.92 and 1 at 2.98 Å) [SnS₄, all to one side, with angles of 78 to 154°]. S1, S5 and S7 have 2 Ga at 2.26 to 2.30 Å (103 to 106° apart) and 1 Sn at 2.66 to 2.92 Å. S2 and S4 have 3 Ga at 2.29 to 2.35 Å. S3 has 2 Ga at 2.22 and 2.23 Å (104° apart). S6 has 2 Ga at 2.25 and 2.27 Å (107° apart) and 1 Sn at 2.98 Å. The shortest Ga–Ga distance is 3.51 Å and Ga–Sn 3.53 Å.", "Formation energy: −0.775 eV per atom, from α-Ga (space group Cmce), grey Sn (space group Fd-3m) and orthorhombic S₈ (space group Fddd).", "Magnetism: no moments survive from a start with parallel spins.", "Band gap (r²SCAN): 2.69 eV, indirect, from the zone-boundary point k = (0.5, 0, 0) to Γ. The least direct gap is 2.90 eV, at Γ. Here k is in the reciprocal axes of the conventional cell."]}, "run_times": {"this_calculation": ["The learned potential PET-MAD, first guess at the structure, which DFT may not use (24 atoms): 11 s on 4 vCPUs (AMD EPYC).", "VASP, r²SCAN single point, 2 runs (24 atoms): 4.1 min (12 k-points, spin-polarised, light settings) and 48 min (36 k-points) on 16 vCPUs (AMD EPYC).", "The learned potential PET-OMat, finite-difference Hessian to precondition DFT's relaxation (24 atoms): 11 s on 4 vCPUs (AMD EPYC).", "VASP, r²SCAN relaxation (24 atoms, 12 k-points, 4 steps): 8.3 min on 16 vCPUs (AMD EPYC).", "VASP, r²SCAN single point, with its SCF unconverged (24 atoms, 36 k-points): 53 min on 16 vCPUs (AMD EPYC).", "VASP, check of an input that wasn't run, unfinished: 2 s on 16 vCPUs (AMD EPYC).", "VASP, r²SCAN single point with band energies (24 atoms, 24 k-points, bands at 96 k-points): 20 min on 16 vCPUs (AMD EPYC).", "Together these used 36 vCPU-hours."]}}